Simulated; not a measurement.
{"formula": "BaSnS2", "space_group": "P2_1/m", "property": "refractive index and optical absorption", "method": {"name": "r²SCAN+rVV10 by independent particles, moved to HSE06's gap, without excitons, local fields, phonons or spin–orbit coupling", "program": "dft", "known_error": "In our tests on 54 crystals with direct gaps over 1.2 eV, it missed the refractive index measured below the gap by 3% on average, while Abbe numbers were about a quarter too high, and absorption near the edge was often only half the measured."}, "notes": ["The onsets share the error of HSE06's gap. In our tests on 150 semiconductors to which it gave 1 to 4 eV, HSE06 missed the measured gap by 0.3 eV on average, and was up to about 1 eV too narrow in ionic ones.", "Coordinates of k are in the reciprocal axes of the conventional cell."], "caution": "Some of these results are doubtful; see the notes after them.", "structure": {"cell": {"a": 4.558, "b": 4.31, "c": 11.845, "beta": 98.04}, "sites": [["Ba", "2e", 0.1983, 0.25, 0.3582], ["Sn", "2e", 0.2595, 0.25, 0.8734], ["S", "2e", 0.3028, 0.25, 0.6273], ["S", "2e", 0.3979, 0.25, 0.1113]], "relaxed_in": "r²SCAN+rVV10", "starting_structure": "a calculated one from the Open Quantum Materials Database"}, "values": {"refractive_index_at_long_wavelengths": 2.79, "electronic_permittivity": 7.76, "refractive_index_at_589_nm": 2.94, "refractive_index_at_589_nm_by_polarisation": {"nearly perpendicular to the bc plane": 2.59, "at 4° from c": 3.09, "along b": 3.14}, "birefringence_at_long_wavelengths": 0.221, "birefringence_at_589_nm": 0.555, "abbe_number": null, "onset_of_direct_absorption_at_1_per_μm_eV": 1.38, "onset_above_band_gap_eV": 0.05, "onset_of_direct_absorption_at_10_per_μm_eV": 2.57, "direct_absorption_at_589_nm_per_μm": 5.7, "efficiency_of_an_ideal_solar_cell_0.5_μm_thick_by_direct_absorption_percent": 31.9}, "ground_state": {"method": "r²SCAN+rVV10", "program": "dft", "energy_above_hull_meV_per_atom": 97, "magnetic_order": "none"}, "notes_on_the_results": {"notes": ["Every transition is moved up by 0.29 eV, which makes the least direct gap 1.38 eV, as in HSE06. The band gap in HSE06 is 1.32 eV, and without phonons nothing is absorbed between the two.", "The transition across r²SCAN+rVV10's least direct gap, at a point near k = (0.48, 0.07, −0.07), is weak: its Kane energy 2|p|²/m is 0.90 eV, as a mean over polarisations. The first transition at that point whose mean Kane energy is 1 eV or more lies 2.02 eV higher.", "Some polarisation reaches 1 per μm at 1.38 eV, and at 1.61 eV all of them do, a spread of 0.23 eV. The first polarisation lies along b and the last along c, 90° apart.", "Up to 8 eV, the mean ε₂, smoothed by 0.1 eV, has peaks of 2.1 at 1.5 eV and 10 at 3.9 eV.", "Light of 589 nm lies above the direct gap, so the index there is the real part of a complex one, which we haven't tested and which can change fast with the wavelength. The mean index rises by 0.2101 from 656 to 486 nm, for an Abbe number of 9.3, which doesn't count, since the crystal absorbs at or near those wavelengths.", "Sunlight (AM1.5G) offers 35.3 mA/cm² above the band gap of 1.32 eV, of which a film 500 nm thick on a mirror, with no reflection at its front, absorbs 33.7 by direct transitions. With only the radiative loss of a perfect absorber with that gap, a film's efficiency would be 31.9%.", "The remaining notes are on the crystal's structure and ground state.", "The crystal lies 97 meV per atom above another structure of this formula, a measured one (COD 2106986) in space group P2_1/c.", "At its size, the gap in r²SCAN+rVV10 is typically 20 to 40% too narrow, by our tests, and can be under half the real one."]}, "run_times": {"this_property": ["HSE06 single point with band energies (8 atoms, 72 k-points, bands at 6 k-points): 23 s on 16 vCPUs (Intel Xeon).", "r²SCAN+rVV10 single point with independent-particle optics (8 atoms, 80 k-points, 40-point k-mesh for the optics, 88 bands, k·p interpolation between the k-points): 43 s on 4 vCPUs (Intel Xeon).", "r²SCAN+rVV10 single point with independent-particle optics (8 atoms, 80 k-points, 1 k-point for the optics, 24 empty bands): 23 s on 4 vCPUs (Intel Xeon).", "Together these used 11 vCPU-minutes."]}}